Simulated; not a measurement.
{"formula": "Ca(N3)2", "space_group": "Fddd", "property": "vacancy", "of": {"defect": "N vacancy", "site": ["N", "32h", 0.0261, 0.3065, 0.9986], "charge": 0}, "method": {"name": "r²SCAN supercell, relaxed in a fixed cell", "program": "dft", "known_error": "In 25 pure metals the vacancy's energy was 0.3 eV from the measured one on average and up to 1.1 eV off, and five vacancies other than O's in compounds with a gap were 0.2 to 1.1 eV too low; no alloy or metallic compound was checked, and of magnetic compounds only two oxides, whose O vacancies were 0.3 and 0.9 eV too high."}, "notes": ["It is in a supercell of 84 atoms that repeats every 10.5 Å.", "Only the neutral defect was calculated, though in a crystal with a gap a charged one may cost less.", "An element's sites are numbered in the order in which the structure lists them.", "The remaining notes are on the crystal's structure and ground state.", "r²SCAN makes azides too stable beside N₂. So an azide can seem stable though the real one would release energy by giving off N₂.", "The gap in r²SCAN is typically 20 to 30% too narrow, by our tests."], "caution": "Some of these results are doubtful; see the notes after them.", "structure": {"origin_choice": 2, "cell": {"a": 5.909, "b": 11.049, "c": 11.28}, "sites": [["Ca", "8a", 0.125, 0.125, 0.125], ["N", "16g", 0.125, 0.125, 0.4994], ["N", "32h", 0.0261, 0.3065, 0.9986]], "relaxed_in": "r²SCAN", "starting_structure": "a calculated one from the Materials Project"}, "values": {"formation_energy_with_its_atom_put_in_its_element_eV": 0.64, "the_same_with_no_atom_moved_eV": 0.88, "element_as": "N₂ molecules", "change_of_net_moment_muB": 1.0}, "ground_state": {"method": "r²SCAN", "program": "dft", "energy_above_hull_meV_per_atom": 86, "magnetic_order": "none"}, "notes_on_the_results": {"notes": ["Of the sites that DFT relaxed, the cheapest is N2.", "Relaxing moves the nearest atom, N, by 0.73 Å inwards. The distances that shorten by 0.4 Å or more, to under 3.6 Å, are 1 Ca–N from 3.43 to 2.70 Å, 1 Ca–N from 3.28 to 2.83 Å, 3 N–N from 3.57 to 3.10 Å, 1 N–N from 4.07 to 3.26 Å, 1 N–N from 3.96 to 3.54 Å and 1 N–N from 4.29 to 3.56 Å. One further N atom moves by 0.8 Å.", "The crystal's gap in r²SCAN is 3.90 eV, and the vacancy leaves 1.0 electrons in it, about 3.5 eV above the valence band.", "A learned potential (PET-OMat) gave DFT its first guesses, and found no other low minimum by pushing the atoms around this vacancy. From the undistorted crystal, DFT reached the same energy. Also relaxed: N1, at the same energy (its largest move is N's 0.60 Å, its shortest new contact is N–N at 1.17 Å and its highest filled level lies about 3.5 eV above the valence band).", "The crystal lies above a mixture that has elemental N, so N's chemical potential in it may be above the element's, which would raise the energy by as much.", "The remaining notes are on the crystal's structure and ground state.", "Learned potentials relaxed some other structures of this formula and put them higher, and DFT didn't calculate them, so one may still be lower."]}, "run_times": {"this_property": ["The learned potential PET-OMat, relaxations of a supercell with a vacancy (83 atoms, 2 defect positions): 5.5 min on 16 vCPUs (AMD EPYC).", "r²SCAN relaxation in a fixed cell, 9 runs (8 k-points): from 22 s (83 atoms, 6 steps) to 1.8 min (83 atoms, spin-polarised, 10 steps) on 16 vCPUs, summing to 7.5 min.", "r²SCAN single point, 12 runs (83 atoms, spin-polarised): from 24 s to 51 s (both of those: 8 k-points) on 16 vCPUs (AMD EPYC), summing to 6.9 min.", "r²SCAN single point, 2 runs (14 atoms): 6 s (48 k-points) and 7 s (96 k-points) on 4 vCPUs (AMD EPYC).", "Together these used 5.3 vCPU-hours.", "Its runs, timed or not, include those on the perfect crystal, but not any shared ones behind its element's energy."]}}